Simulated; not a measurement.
{"formula": "Ba2MgWO6", "space_group": "Fm-3m", "property": "an insulator's quasiparticle gap, with spin–orbit coupling", "method": {"name": "G₀W₀ with spin–orbit coupling, starting from the crystal as relaxed in r²SCAN", "program": "dft", "run_in": "G₀W₀ with spin–orbit coupling", "as_run": ["G₀W₀ from r²SCAN, by the DFT code, on the structure that r²SCAN relaxed in the DFT code, with the screening's full dependence on frequency and without phonons. Each band edge is then moved as spin–orbit coupling moves it in r²SCAN."], "by_quantity": ["band gap, least direct gap: G₀W₀ from r²SCAN, plus r²SCAN's shift by spin–orbit coupling"], "in_general": "One step of many-body perturbation theory corrects the band edges, usually r²SCAN's. With elements beyond Ni, each then moves as spin–orbit coupling moves it in r²SCAN. Excitons and phonons are left out. On 23 heavy-atom crystals it missed measured gaps by 0.2 eV on average and 0.9 at worst, mostly too wide. Beyond those, CsF's was 0.8 too narrow. Copper's filled d levels make gaps about 1 eV too narrow, probably partly because our basis is incomplete. The DFT code calculates the quasiparticle levels, and r²SCAN's with and without the coupling. Our own scripts extrapolate the first in plane waves and k-points, interpolate them onto the crystal's denser bands, and add the coupling's effect.", "caveats": ["No parameter was fitted to measurement, but r²SCAN is G₀W₀'s usual start here because it came nearest to measured gaps in tests, which may have included this crystal."]}, "notes": ["G₀W₀ from r²SCAN, by the DFT code, on the structure that r²SCAN relaxed in the DFT code, with the screening's full dependence on frequency and without phonons. Each band edge is then moved as spin–orbit coupling moves it in r²SCAN."], "values": {"band_gap_by_G₀W₀_plus_r²SCAN's_shift_by_spin–orbit_coupling_in_eV": 4.75, "least_direct_gap_by_G₀W₀_plus_r²SCAN's_shift_by_spin–orbit_coupling_in_eV": 4.82, "excess_of_the_least_direct_gap_over_the_band_gap_by_G₀W₀_plus_r²SCAN's_shift_by_spin–orbit_coupling_in_eV": 0.07}, "structure": {"cell": {"a": 8.113}, "sites": [["Ba", "8c", 0.25, 0.25, 0.25], ["Mg", "4a", 0, 0, 0], ["W", "4b", 0.5, 0.5, 0.5], ["O", "24e", 0.262, 0, 0]], "relaxed_in": "r²SCAN", "starting_structure": "a measured one from the Crystallography Open Database"}, "notes_on_the_results": {"notes": ["Band gap in G₀W₀, with spin–orbit coupling: 4.75 eV, indirect, from Γ to X. The least direct gap is 4.82 eV, at X. Without the coupling the band gap is 4.78 eV. The steps and the error that follow are of that gap.", "In r²SCAN, G₀W₀'s two edge states lie 3.33 eV apart. With bare exact exchange in place of r²SCAN's exchange and correlation they would lie 13.3 eV apart, so screening takes back 8.5 eV. The quasiparticles' weights Z are 0.76 at the top and 0.81 at the bottom.", "Convergence: 64 k-points, with the screening and the empty bands cut off at 100 eV, give an unconverged 4.58 eV. Extrapolating the mesh, from 16 and 64 points, changes that by 0.00 eV. Extrapolating the basis, by runs with harder PAW files and cutoffs of up to 400 eV on a coarser mesh, and by a remainder that is fitted to higher cutoffs in small cells, changes it by +0.19 eV. The numerical error is about ±0.06 eV, mostly from the basis."], "on_the_method": {"caveats": ["The numerical error is about ±0.06 eV, mostly from the basis."], "uncertainty_of_the_calculation": {"band gap": "0.06 eV"}}}, "run_times": {"this_calculation": ["G₀W₀@r²SCAN quasiparticle energies with their ground state, 5 runs (10 atoms): from 9 s (4 k-points, 343 bands, 100 eV screening cutoff) to 2.0 min (4 k-points, 1,318 bands, 260 eV screening cutoff) on 4 vCPUs (AMD EPYC), summing to 4.8 min.", "G₀W₀@r²SCAN quasiparticle energies with their ground state (10 atoms, 4 k-points, 2,472 bands, 400 eV screening cutoff): 2.8 min on 16 vCPUs (AMD EPYC).", "r²SCAN single point with band energies (10 atoms, 4×4×4 k-mesh, bands at 4 k-points): 2 s on 4 vCPUs (AMD EPYC).", "r²SCAN+SOC single point with band energies (10 atoms, 4×4×4 k-mesh, with a search for the band edges over many further k-points): 15 s on 16 vCPUs (AMD EPYC).", "Together these used 67 vCPU-minutes."]}}